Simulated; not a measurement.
{"molecule": "InFCl2", "what": "The cross section and rate for the ionisation of dichlorofluoroindium by electrons, with its polarisability, in the gas", "formula": "Cl2FIn", "about": "Each species is calculated as one molecule in vacuum, in its lowest form found. Molecules are chosen to fill series, and some have never been made.", "series": ["The ions of MFCl2, in the gas", "The ions of InCl2X, in the gas", "The ions of InFX2, in the gas", "The ions of InF₃₋ₙClₙ, in the gas", "The ions of InFClₙ, in the gas"], "method": {"structure": "The lowest form found of the neutral, a singlet, from starts that the learned potential OrbMol-v2 proposed. It was relaxed in ωB97X-D3(BJ), in PySCF.", "cross_section": "The binary-encounter-Bethe (BEB) model of Kim and Rudd (Phys. Rev. A 50, 3954), a formula with no fitted constant, on the binding and kinetic energies of Hartree–Fock orbitals from PySCF 2.15.1. Those are in def2-TZVP. The level with the largest share (95%) of the orbital that ωB97X-D3(BJ)'s ion lacks is moved to ωB97M-V's vertical ionisation energy, as is any that lies above that, and the others keep Hartree–Fock's energies, which are often too deep. The rates depend strongly on those levels, so they're rougher than the peak. It's the total over all the ions that a collision gives, but leaves out excitation followed by autoionisation. Orbitals of like energies are listed together. Atoms beyond Ne have that basis uncontracted, and SBKJC core potentials, after Huo and Kim (Chem. Phys. Lett. 319, 576). Ionisation from those cores is left out.", "on_G₀W₀'s_levels": "The same sum, on ωB97X-D3(BJ)'s orbitals in that basis, with their binding energies from PySCF's G₀W₀ (density-fitted, by analytic continuation), and with no level moved. Each estimates a band of the photoelectron spectrum, without spin–orbit coupling, though beyond about 20 eV a real band often breaks up into satellites. Levels that DFT puts deeper than 40 eV only keep DFT's energies, and are marked so. A level's make-up is Löwdin's, in the free atoms' orbitals.", "dipole_and_polarisability": "ωB97M-V without its VV10 term, in PySCF, with all electrons in x2c-TZVPPall and diffuse functions. The polarisability is the electronic part alone, from the dipole in small static fields."}, "checks_against_measurements": ["On 13 measured peak cross sections of main-group molecules (etchants, CO2 and halides of Si, Ga, Ge and Sn), BEB on Hartree–Fock's levels is off by a mean of 1.54 Å² (20.6%), and it misses the limits that were set beforehand (20% in values, 50% in their differences, and 85% of those with the right sign). Its mean signed error is -9.8%, and its largest is 3.71 Å². Its differences between related molecules are 38% off, and 10 of the 11 that are clearly not zero have the right sign. On those 13, BEB on G₀W₀'s levels is off by 22.7%, and misses the limits too. On 7 more (alcohols, oxides of nitrogen and C2H2), which are too few to judge, the two are off by 12.5% and 20.6%, or 16.1% and 19.5% with a rough value for SiMe4.", "The rates, and the cross sections away from the peak, aren't checked.", "On 240 measured photoelectron bands up to 20 eV, of 50 small closed-shell molecules with no metal (matched in order), G₀W₀ is off by a mean of 0.24 eV (1.6%) and at most 1.0 eV, which passes the limit of 3% that was set beforehand. On 58 measured first bands of closed shells, many with heavy atoms, G₀W₀ is off by a mean of 0.15 eV (1.3%) and at most 0.5 eV, which passes the limit of 3% that was set beforehand. Radicals' aren't checked.", "On 16 measured polarisabilities (of hydrides, halides, three metallocenes and OsO4), ωB97M-V is off by a mean of 0.31 Å³ (3.6%), which passes the limit of 6% that was set beforehand, as do its trends. It had no case like this one, so this counts as unchecked."], "vertical_ionisation_energy_eV": {"ωB97M-V": 12.17, "PBE0-D3(BJ)": 11.76, "r²SCAN-D4": 11.54, "B2GP-PLYP-D3(BJ)": 12.04, "CCSD(T)": 12.2}, "Hartree–Fock_orbitals_[binding_eV,kinetic_eV,electrons]": [[13.0, 25.0, 2, "moved to the ionisation energy"], [13.1, 23.9, 2], [13.2, 27.3, 2], [13.4, 22.8, 2], [13.9, 28.9, 2], [15.1, 36.5, 2], [16.5, 80.4, 4], [17.5, 63.6, 2], [28.8, 57.8, 4], [30.3, 122.4, 6], [31.2, 79.1, 4], [41.4, 103.9, 2], [99.8, 89.6, 6], [147.0, 59.6, 2], [714.2, 1013.4, 2]], "BEB_cross_section_Å²": {"15 eV": 0.75, "20 eV": 2.97, "30 eV": 6.07, "50 eV": 9.02, "70 eV": 9.87, "100 eV": 9.9, "200 eV": 8.29, "500 eV": 5.15, "1000 eV": 3.2}, "its_peak": {"eV": 84, "Å²": 9.99}, "BEB_rate_coefficient_for_Maxwellian_electrons_m³_per_s": {"kT = 2 eV": {"value": 9.8e-17, "with_the_methods'_highest_and_lowest_ionisation_energies": [9.8e-17, 1.1e-16]}, "kT = 3 eV": {"value": 1.2e-15, "with_the_methods'_highest_and_lowest_ionisation_energies": [1.2e-15, 1.3e-15]}, "kT = 5 eV": {"value": 9.8e-15, "with_the_methods'_highest_and_lowest_ionisation_energies": [9.8e-15, 1e-14]}, "kT = 10 eV": {"value": 5.9e-14, "with_the_methods'_highest_and_lowest_ionisation_energies": [5.9e-14, 6.1e-14]}}, "on_G₀W₀'s_levels": {"G₀W₀_levels_[binding_eV,kinetic_eV,electrons,make-up]": [[12.3, 24.9, 4, "99% Cl 3p"], [12.4, 31.2, 2, "89% Cl 3p"], [12.7, 25.9, 2, "89% Cl 3p"], [13.2, 46.2, 2, "66% Cl 3p, 29% F 2p"], [14.1, 52.3, 2, "45% Cl 3p, 44% F 2p"], [14.3, 79.2, 2, "91% F 2p"], [14.4, 63.9, 2, "68% F 2p, 25% Cl 3p"], [16.0, 45.5, 2, "36% F 2p, 31% Cl 3p"], [25.0, 73.0, 4, "50% In 4d, 43% Cl 3s"], [26.7, 120.5, 6, "97% In 4d"], [27.0, 62.9, 4, "50% In 4d, 44% Cl 3s"], [35.4, 104.6, 2, "89% F 2s"], [87.3, 89.8, 6, "100% In 4p", "DFT's"], [130.4, 60.4, 2, "100% In 4s", "DFT's"], [672.8, 1012.9, 2, "100% F 1s", "DFT's"]], "BEB_cross_section_Å²": {"15 eV": 1.07, "20 eV": 3.56, "30 eV": 6.96, "50 eV": 10.2, "70 eV": 11.1, "100 eV": 11.1, "200 eV": 9.27, "500 eV": 5.73, "1000 eV": 3.56}, "its_peak": {"eV": 83, "Å²": 11.2}, "BEB_rate_coefficient_for_Maxwellian_electrons_m³_per_s": {"kT = 2 eV": 1.3e-16, "kT = 3 eV": 1.5e-15, "kT = 5 eV": 1.2e-14, "kT = 10 eV": 6.9e-14}, "agreement": "Its first level, at 12.29 eV, is 1% above ωB97M-V's vertical ionisation energy without its spin–orbit shift. Its peak is 12% above that on Hartree–Fock's levels, and its rate at kT = 3 eV is 27% above theirs."}, "in_ωB97M-V": {"dipole_moment_D": 1.03, "mean_polarisability_Å³": 9.03}, "atoms_in_ωB97X-D3(BJ)_Å": "In 0.000 0.000 0.000; F 0.514 -1.177 -1.438; Cl -0.001 2.239 -0.414; Cl -0.558 -0.942 1.996", "run_times": ["ωB97X-D3(BJ) relaxations of a neutral species, with its vibrations, and its single points in four functionals and with spin–orbit coupling, and its ions at that structure, its Hartree–Fock orbitals and its dipole in small fields, in PySCF (4 atoms): 270 s on 4 vCPUs (AMD EPYC).", "ωB97X-D3(BJ) single points of a neutral and its cation, with the neutral's Hartree–Fock orbitals and G0W0 levels, in PySCF (4 atoms): 44 s on 4 vCPUs (AMD EPYC)."]}